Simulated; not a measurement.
{"formula": "Rb2Sr(CO3)2", "space_group": "R-3m", "property": "Bader charges", "method": {"name": "r²SCAN, with Bader's analysis of the density", "program": "our DFT code", "known_error": "In our tests on over 100 crystals, our DFT code's and VASP's mean charges of an element differed by 0.01 e in the median, and by about 0.3 e at most, in perchlorates, where our DFT code's match a calculation with all the electrons."}, "notes": ["A Bader charge is not an oxidation state: in a salt it's usually smaller, and in an alloy it also counts how the atoms share the space.", "Our own script averages the atoms' charges, and gives any maximum of the density on a bond between two like atoms of a non-metal or metalloid to those atoms.", "The remaining notes are on the crystal's structure and ground state.", "The gap in r²SCAN is typically 20 to 30% too narrow, by our tests."], "structure": {"cell": {"a": 5.603, "c": 19.216}, "sites": [["Rb", "6c", 0, 0, 0.2073], ["Sr", "3a", 0, 0, 0], ["C", "6c", 0, 0, 0.4131], ["O", "18h", 0.1329, 0.8671, 0.5867]], "relaxed_in": "r²SCAN", "starting_structure": "a calculated one, made by putting other elements into a structure from the Materials Project or the Crystallography Open Database and relaxing it with the learned potential PET-OMat"}, "values": {"mean_charges_e": {"Rb": 0.87, "Sr": 1.69, "C": 2.35, "O": -1.35}, "mean_basin_volumes_Å3": {"Rb": 24.6, "Sr": 17.2, "C": 3.5, "O": 16.8}}, "ground_state": {"method": "r²SCAN", "program": "our DFT code", "energy_above_hull_meV_per_atom": 5, "magnetic_order": "none"}, "run_times": {"this_property": ["Our DFT code, r²SCAN single point with Bader charges (11 atoms, 245 k-points): 13 s on 4 vCPUs (AMD EPYC)."]}}